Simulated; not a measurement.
{"formula": "Rb2KZnF6", "space_group": "I4/m", "property": "plasma frequency and Fermi velocity", "method": {"name": "r²SCAN", "program": "The DFT code and BoltzTraP2 26.3.1", "known_error": "In our tests on 28 metals, its plasma frequencies missed the measured ones by 13% in the median and were mostly too high, most of all in the magnets Fe and FeSn, at 1.7 and 2.6 times the measured."}, "notes": ["BoltzTraP2 interpolated the bands from 1688 irreducible k-points. The sums over the Fermi surface are at 300 K, without spin–orbit coupling. The plasma frequency is Drude's, unscreened. All electrons are taken to have one mean free path λ, which isn't calculated. Correlations that make electrons heavier are left out.", "These are the figures of the magnetic order that is given, and can change much with that order.", "The remaining notes are on the crystal's structure and ground state.", "Without a U, r²SCAN can turn an insulating oxide or halide with moments into a metal.", "r²SCAN can give a metal moments that are too large, or that the real one lacks, and can choose the wrong order."], "caution": "The crystal's structure or ground state is in some doubt; see the notes after the results.", "values": {"plasma_frequency_eV": 0.92, "rms_fermi_velocity_1e5_m_per_s": 0.83, "resistivity_times_mean_free_path_1e-16_ohm_m2": 50.7, "lowest_plasma_frequency_eV": 0.86, "highest_plasma_frequency_eV": 1.02, "resistivity_times_mean_free_path_along_best_axis_1e-16_ohm_m2": 45.0, "resistivity_times_mean_free_path_along_worst_axis_1e-16_ohm_m2": 54.2, "spin_polarisation_of_current_percent": -100}, "structure": {"cell": {"a": 6.184, "c": 8.943}, "sites": [["Rb", "4d", 0, 0.5, 0.25], ["K", "2a", 0, 0, 0], ["Zn", "2b", 0, 0, 0.5], ["F", "4e", 0, 0, 0.2793], ["F", "8h", 0.2502, 0.3163, 0]], "relaxed_in": "r²SCAN", "starting_structure": "a calculated one from the Alexandria database"}, "ground_state": {"method": "r²SCAN", "program": "dft", "energy_above_hull_meV_per_atom": 0, "magnetic_order": "ferromagnetic", "kind_of_order_is_decided_in_this_method": false}, "notes_on_the_results": {"notes": ["The plasma frequency is 0.86 eV in the ab plane and 1.02 along c, with a root mean square of 0.92.", "The resistivity times λ is 54.2 × 10⁻¹⁶ Ω m² in the ab plane and 45.0 along c, with a harmonic mean of 50.7.", "The mean plasma frequency is 0.00 eV for the majority spin and 0.92 eV for the minority spin, which add in squares. In these sums the two spins have 0.00 and 0.80 states per eV and atom. With one relaxation time, the current's spin polarisation is 100%, in favour of the minority spin.", "The remaining notes are on the crystal's structure and ground state.", "The crystal's relaxation began in space group P-1 with 10 atoms in the primitive cell, and ended within 0.03 Å of the higher symmetry of space group I4/m.", "The magnetic order is undecided, since the lowest states are too close to rank with confidence."]}, "run_times": {"this_property": ["r²SCAN single point with band energies, 7 runs (10 atoms, 8×8×8 k-mesh, spin-polarised): from 50 s to 81 s (both of those: bands at 563 k-points) on 16 vCPUs, summing to 7.2 min.", "BoltzTraP2, band interpolation and Boltzmann transport, 3 runs (10 atoms, 2 bands): from 3 s (260 irreducible k-points) to 11 s (1,688 irreducible k-points) on 4 vCPUs (AMD EPYC), summing to 18 s.", "Together these used 2.0 vCPU-hours."]}}